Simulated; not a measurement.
{"formula": "MnRu3Si2", "space_group": "P4/mmm", "property": "magnetocrystalline anisotropy and orbital moments", "method": {"name": "r²SCAN with spin–orbit coupling, in the projected form, by second variation, summed by tetrahedra", "program": "dft", "known_error": "On 20 ferromagnetic metals in our tests, given their measured structures and orders, it had the measured easy direction for 16 and the anisotropy constant within a factor of two for 10, but another order can reverse its sign. r²SCAN has no unique form for spins that can tilt. On 60 random magnets with small cells, in the DFT code but with smearing, older PAW data and coarser k-meshes, the spin–orbit part in its multicollinear form, which we trust less, differed from the projected form's by a median of 21%, and had the other sign for 6. In the projected form, second variation came within 10% of self-consistent runs for 56 of the 58 of those that had both."}, "notes": ["In the calculated order, spins are opposed in half of the Mn–Mn pairs at 2.92 Å and in half at 4.13 Å. The real crystal's pattern can be another.", "The anisotropy is for 0 K, and includes the dipolar energy. We haven't tested the orbital moments against measurements.", "An element's sites are numbered as they come in the structure.", "The remaining notes are on the crystal's structure and ground state.", "r²SCAN can give a metal moments that are too large, or that the real one lacks, and can choose the wrong order."], "caution": "The crystal's structure or ground state is in some doubt; see the notes after the results.", "values": {"anisotropy_constant_MJ_per_m3": 0.088, "anisotropy_energy_meV_per_magnetic_atom": 0.042, "easy_axis": "[1 −1 0]", "hard_axis": "[110]", "direction_is_clear_of_the_k_point_error": true, "orbital_moments_μB": {"spins along [1 −1 0]": {"Mn": 0.018, "Ru2": -0.007}, "spins along c": {"Mn": 0.018, "Ru2": -0.002}}}, "structure": {"cell": {"a": 2.92, "c": 8.953}, "sites": [["Mn", "1a", 0, 0, 0], ["Ru", "1d", 0.5, 0.5, 0.5], ["Ru", "2h", 0.5, 0.5, 0.1828], ["Si", "2g", 0, 0, 0.3335]], "relaxed_in": "r²SCAN", "starting_structure": "a calculated one from the Alexandria database"}, "ground_state": {"method": "r²SCAN", "program": "dft", "energy_above_hull_meV_per_atom": 61, "magnetic_order": "antiferromagnetic"}, "notes_on_the_results": {"notes": ["Spin–orbit coupling is added to the collinear state by second variation. In r²SCAN the spin moments within atomic spheres are Mn ±3.59, Ru2 ±0.05 μB.", "The easiest direction is [1 −1 0]. Spins along c cost 0.042 meV per magnetic atom more, and along [110], the hardest, 0.440. The barrier between the first two is K = 0.088 MJ/m³, to within about 0.029 from the k-points and how they are summed. The order has less symmetry than the crystal, and this is for the domain whose spins are reversed by the shortest step along [1 −1 0] and kept by that along [110].", "In meV per magnetic atom, the energy along c less that along [1 −1 0] is made of +0.085 from spin–orbit coupling in second variation with smearing, −0.006 from removing the smearing and −0.037 from the dipolar fields between the atoms (without a sample's shape). Half the change in each element's spin–orbit energy is Mn −0.157, Ru +0.232, Si −0.001. That splits what two elements cause together equally between them, and would add up to the first part if second order were exact.", "Orbital moments are means over a site's atoms, projected on orthogonalised (Löwdin) atomic orbitals, in second variation, and positive where parallel to the atom's spin.", "The dipolar part is summed over the spin density of the run without spin–orbit coupling. It leaves out each atom's field on itself, taking an atom to be all the points that lie nearest to it.", "In its projected form, r²SCAN sees the spin density only along the direction that is being tested, so a tilt of the spins away from that direction has no exchange field.", "The finest k-mesh has 1,200 points. The directions' energies are summed on it by tetrahedra, which have no smearing but converge more slowly with the k-mesh. The density, the spin and orbital moments and the elements' shares have a Gaussian smearing of 0.1 eV. The PAW data and the cutoff, of 528 eV, are the defaults of the DFT code.", "The remaining notes are on the crystal's structure and ground state.", "In its magnetic order, a distortion shifts atoms by up to 0.01 Å, which is averaged out in the structure that is given."]}, "run_times": {"this_property": ["r²SCAN single point (24 atoms, 150 k-points, spin-polarised): 34 s on 8 vCPUs (Intel Xeon).", "NumPy and SciPy, dipolar sum over the spin density: 10 s on 8 vCPUs (Intel Xeon).", "r²SCAN single point with force-theorem magnetic anisotropy, continued from the converged state (24 atoms, 150 k-points, 1,200-point k-mesh for the non-self-consistent bands, spin-polarised): 5.9 min on 8 vCPUs (Intel Xeon).", "Together these used 53 vCPU-minutes."]}}